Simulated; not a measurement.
{"material": "amorphous SiO₂/largely crystalline HfO₂ with an oxide layer of 50% Ba and 50% Mg, at 10.9×10¹⁴ cations/cm²", "family": "thinner and thicker dipole layers between amorphous silica and largely crystalline hafnia", "design": {"dopant": "Ba", "codopant": "Mg", "share": 50, "cations": 12}, "added_cations_1e14_per_cm2": {"Ba": 5.44, "Mg": 5.44}, "method": "Learned potentials made this structure. NEP89 quenched the two films, and PET-MAD relaxed them, and then, with every mass set to 25 u, melted the middle of the stack at 5000 K, held it at 3200 K for 4.5 ps, cooled it to 1400 K in 9 ps and then to 100 K, and relaxed it. r²SCAN at 500 eV (PAW, Γ point, dipole correction) then relaxed it for up to 12 steps, towards 0.12 eV/Å. Atoms tagged 0 stayed where the potentials put them, and those tagged 2 moved as one body. The undoped stacks' and crystalline oxides' values were calculated beforehand in the DFT code, with the same PAW files. A threshold shift is the vacuum step of a blank, which is the same stack with a layer of HfO₂, less this stack's. The blank's layer has as many cations as this one. What HSE06 adds to the blank is taken from a blank with eight. No cell was tested for whether bonds still join the silica to the hafnia.", "check_against_measurements": "At this dose the method failed its check. With La, Al and Y, mean shifts from the blank were 0.37 V off, where predicting no shift gives 0.29, though the three came out in the measured order. From the stack with no layer, which wasn't the check's zero, they were 0.20 V off. The measured values were interpolated or scaled from other doses, and the other elements and quantities are unchecked at this one. No measured shift was compared for Ba. Measured with Mg alone, in other stacks: −0.2 V (Ritzenthaler et al., ICICDT 2015) and −0.5 V (Sato et al., VLSI Symposium 2008), both at unknown doses.", "limits": "There is no silicon channel, gate metal or fixed charge, and the layer was put at the interface by hand. The potentials have no explicit long-range electrostatics. PET-MAD's energies favour large dipoles more than r²SCAN's do, so it probably exaggerates differences between layers. The slab's free faces can set its gap. The melt's height is fixed by an assumed volume for each oxide, which the added thickness mostly repeats.", "note": "This is one small glass. Its step scatters from glass to glass by 0.6 to 1.2 V, depending on the layer, so only the mean of many is a prediction. A state's shares are as the DFT code divides it among the atoms, and another division would give other shares.", "zero_of_the_shifts": "The blank only adds HfO₂ to HfO₂, which should shift nothing, yet its vacuum step lies 0.41 ± 0.05 V from that of the stack with no layer, for an unknown cause. So the zero of these shifts is unsure by about that much, and those from the blank were mostly more negative than the measured ones.", "threshold_shift_of_all_cells_V": {"mean": -1.386, "standard_error": 0.094, "cells": 127, "mean_from_the_stack_with_no_layer": -0.976}, "r2SCAN": {"vacuum_step_hafnia_less_silica_eV": -0.973, "slab_gap_eV": 4.261, "highest_filled_state_shares": {"Si": 0.0, "O": 0.94, "Hf": 0.03, "Ba": 0.01, "Mg": 0.01}, "lowest_empty_state_shares": {"Si": 0.06, "O": 0.58, "Hf": 0.03, "Ba": 0.25, "Mg": 0.08}, "threshold_shift_V": -1.61, "largest_force_left_eV_per_angstrom": 0.292, "dopants": {"Ba": {"effective_coordination_number": 5.22, "oxygen_bond_angstrom": 2.732, "share_of_its_oxygens_on_Si": 0.64, "share_of_its_oxygens_on_Hf": 0.32}, "Mg": {"effective_coordination_number": 4.0, "oxygen_bond_angstrom": 1.991, "share_of_its_oxygens_on_Si": 0.43, "share_of_its_oxygens_on_Hf": 0.52}}, "Si_O_Si_bridges": 42, "oxygens_on_one_Si": 12, "O_O_bonds": 0}, "structure_from_the_learned_potentials": {"cell_angstrom": [10.5, 10.5, 30.0], "elements": "Si O O O O O Si O O O O O Si Si O Si O O O Si O O O Si O Si Si Si O O Si Si O Si Si Si O O O Si Si O Si O O Si O O O O O Si O Si O O O O Si O Si O Si O O O O O O O O O O O O O O O Hf Hf O O O O O Hf Hf Hf Hf O O O O O O O Hf O Hf Hf O Hf O Hf Hf O O O O O Hf O O O O O O Hf O O O Hf O O Hf Hf O Hf O O Hf O Hf Hf O Hf O O O O O O Hf Hf Ba Mg Mg O O O Ba Ba Mg O O Mg O O Ba O O Ba O Ba Mg Mg O O", "tags": "110111110011111110000100100001110110001000001000001010101010001011100111111222121221212111212211212222212221112112122112121111122212212211122211111111111111111111111111", "positions_angstrom": [[10.372, 0.586, 11.382], [2.167, 3.741, 12.42], [5.498, 1.942, 7.738], [5.46, 7.523, 11.796], [3.6, 1.746, 13.434], [3.575, 7.704, 9.967], [2.444, 6.716, 9.374], [9.731, 9.646, 10.92], [8.62, 5.064, 6.639], [3.021, 6.167, 7.945], [1.556, 2.951, 14.879], [6.754, 0.348, 13.079], [4.85, 8.461, 10.577], [4.936, 5.206, 15.089], [2.11, 5.557, 10.441], [9.476, 8.416, 11.969], [4.491, 6.608, 15.836], [2.45, 4.68, 5.736], [6.457, 4.384, 7.967], [3.416, 8.642, 6.2], [3.221, 0.674, 7.378], [8.27, 5.859, 9.149], [1.993, 8.897, 6.995], [6.089, 3.212, 6.916], [2.261, 6.305, 13.024], [8.752, 9.887, 7.261], [2.376, 6.126, 6.43], [6.188, 8.374, 7.75], [5.011, 3.895, 5.913], [3.998, 1.624, 9.854], [2.681, 5.208, 11.919], [2.799, 3.087, 13.854], [9.232, 0.253, 5.961], [8.375, 5.743, 10.77], [0.953, 7.02, 13.762], [0.744, 7.982, 7.522], [3.233, 3.182, 7.731], [9.786, 8.64, 7.433], [1.08, 7.55, 9.054], [7.53, 5.58, 7.754], [8.826, 3.444, 6.54], [0.48, 1.343, 7.578], [0.002, 1.269, 6.019], [3.533, 9.895, 5.169], [4.295, 5.156, 11.754], [3.462, 3.5, 6.132], [7.404, 2.807, 6.068], [4.726, 8.61, 7.133], [8.807, 0.345, 8.58], [3.287, 2.171, 5.225], [8.571, 7.29, 11.283], [3.953, 1.818, 8.28], [9.25, 1.057, 12.526], [2.821, 0.724, 5.772], [8.673, 0.478, 15.052], [9.991, 2.781, 5.612], [5.775, 4.117, 15.89], [9.069, 2.975, 8.082], [5.645, 5.924, 12.171], [6.768, 6.92, 7.332], [9.789, 1.638, 8.639], [0.836, 6.633, 6.592], [8.272, 0.13, 13.55], [7.237, 9.408, 7.087], [4.517, 9.86, 11.287], [10.147, 1.717, 10.194], [10.319, 6.003, 14.273], [3.229, 7.18, 5.518], [1.272, 0.677, 5.258], [3.715, 4.323, 14.447], [1.361, 0.582, 11.844], [6.003, 8.66, 9.379], [1.082, 5.314, 20.809], [9.079, 5.358, 21.186], [1.357, 10.494, 19.106], [10.143, 5.377, 24.782], [2.086, 5.383, 24.821], [7.654, 3.635, 23.013], [2.439, 1.878, 19.339], [0.938, 0.128, 24.402], [1.455, 7.196, 19.167], [10.18, 3.627, 22.824], [2.087, 8.877, 24.821], [6.323, 5.38, 20.897], [4.887, 5.389, 24.763], [10.481, 0.113, 20.722], [3.518, 8.882, 23.286], [10.394, 3.606, 20.667], [2.449, 5.322, 19.225], [4.074, 8.872, 21.003], [4.889, 1.888, 24.764], [5.8, 9.514, 16.25], [10.18, 7.129, 22.825], [4.929, 7.134, 22.804], [1.048, 1.872, 20.864], [6.491, 3.687, 19.081], [8.771, 5.385, 23.309], [7.871, 5.428, 17.456], [8.77, 1.885, 23.308], [0.938, 7.13, 24.403], [7.656, 7.137, 23.013], [6.179, 0.137, 24.396], [4.888, 8.886, 24.76], [2.602, 8.87, 19.358], [0.939, 3.629, 24.403], [2.4, 0.129, 23.003], [4.928, 3.632, 22.808], [3.919, 0.302, 19.096], [6.624, 7.468, 19.37], [3.773, 5.4, 21.08], [6.18, 3.636, 24.396], [6.28, 1.949, 20.888], [8.577, 8.991, 17.28], [7.328, 5.387, 24.826], [3.756, 1.899, 21.147], [2.402, 3.632, 23.006], [10.143, 8.885, 24.78], [8.145, 8.867, 19.219], [7.249, 1.719, 17.461], [2.089, 1.878, 24.821], [9.215, 7.062, 19.253], [6.18, 7.137, 24.393], [9.033, 1.852, 21.208], [5.858, 5.821, 13.786], [5.106, 6.976, 20.659], [7.849, 5.434, 19.453], [1.154, 8.88, 20.995], [3.519, 1.882, 23.289], [7.33, 1.888, 24.831], [7.652, 0.138, 23.014], [5.138, 3.666, 20.626], [7.327, 8.888, 24.827], [3.518, 5.384, 23.288], [5.081, 0.291, 20.704], [2.399, 7.132, 23.002], [8.77, 8.888, 23.307], [9.058, 8.916, 21.121], [8.962, 3.57, 19.257], [3.747, 3.58, 19.148], [4.927, 0.135, 22.808], [10.147, 1.879, 24.777], [10.178, 0.125, 22.822], [0.064, 7.11, 20.73], [7.762, 1.834, 19.482], [8.32, 7.013, 15.682], [7.528, 10.475, 16.562], [7.072, 3.706, 17.2], [8.65, 9.031, 13.252], [6.868, 5.311, 11.339], [1.524, 7.928, 14.97], [4.676, 1.511, 16.614], [9.968, 3.616, 13.35], [2.522, 7.019, 16.393], [9.199, 0.284, 19.156], [9.438, 4.732, 11.299], [4.88, 8.077, 17.325], [2.297, 1.783, 17.311], [1.19, 3.586, 18.958], [4.75, 9.183, 13.967], [6.685, 10.275, 19.618], [0.393, 7.924, 12.513], [6.549, 0.975, 10.578], [4.011, 7.008, 18.98], [0.63, 10.239, 16.589], [3.187, 0.982, 11.56], [1.647, 3.537, 16.81], [2.935, 8.747, 17.335], [2.196, 5.324, 17.222]]}, "structure_after_r2SCAN": {"cell_angstrom": [10.5, 10.5, 30.0], "elements": "Si O O O O O Si O O O O O Si Si O Si O O O Si O O O Si O Si Si Si O O Si Si O Si Si Si O O O Si Si O Si O O Si O O O O O Si O Si O O O O Si O Si O Si O O O O O O O O O O O O O O O Hf Hf O O O O O Hf Hf Hf Hf O O O O O O O Hf O Hf Hf O Hf O Hf Hf O O O O O Hf O O O O O O Hf O O O Hf O O Hf Hf O Hf O O Hf O Hf Hf O Hf O O O O O O Hf Hf Ba Mg Mg O O O Ba Ba Mg O O Mg O O Ba O O Ba O Ba Mg Mg O O", "tags": "110111110011111110000100100001110110001000001000001010101010001011100111111222121221212111212211212222212221112112122112121111122212212211122211111111111111111111111111", "positions_angstrom": [[10.439, 0.567, 11.326], [2.449, 3.825, 12.378], [5.498, 1.942, 7.738], [5.633, 7.436, 11.627], [4.07, 1.832, 12.984], [3.597, 7.768, 9.967], [2.489, 6.762, 9.357], [10.174, 9.525, 10.882], [8.62, 5.064, 6.639], [3.021, 6.167, 7.945], [2.054, 2.708, 14.694], [6.887, 0.348, 13.5], [4.928, 8.482, 10.548], [5.493, 5.024, 14.889], [2.221, 5.565, 10.402], [9.793, 8.324, 11.921], [5.224, 6.384, 15.733], [2.45, 4.68, 5.736], [6.457, 4.384, 7.967], [3.416, 8.642, 6.2], [3.221, 0.674, 7.378], [8.42, 5.873, 9.061], [1.993, 8.897, 6.995], [6.089, 3.212, 6.916], [2.796, 6.444, 12.842], [8.752, 9.887, 7.261], [2.376, 6.126, 6.43], [6.188, 8.374, 7.75], [5.011, 3.895, 5.913], [3.915, 1.588, 9.85], [2.986, 5.232, 11.779], [3.226, 3.052, 13.648], [9.232, 0.253, 5.961], [8.671, 5.609, 10.646], [1.474, 6.943, 13.736], [0.744, 7.982, 7.522], [3.233, 3.182, 7.731], [9.786, 8.64, 7.433], [1.103, 7.557, 9.056], [7.53, 5.58, 7.754], [8.826, 3.444, 6.54], [0.48, 1.343, 7.578], [0.002, 1.269, 6.019], [3.533, 9.895, 5.169], [4.578, 5.015, 11.48], [3.462, 3.5, 6.132], [7.404, 2.807, 6.068], [4.726, 8.61, 7.133], [8.807, 0.345, 8.58], [3.287, 2.171, 5.225], [9.052, 7.084, 11.252], [3.953, 1.818, 8.28], [9.079, 0.966, 12.211], [2.821, 0.724, 5.772], [9.332, 0.332, 14.755], [9.991, 2.781, 5.612], [6.469, 3.887, 15.463], [9.069, 2.975, 8.082], [5.892, 5.85, 11.922], [6.768, 6.92, 7.332], [9.789, 1.638, 8.639], [0.836, 6.633, 6.592], [8.464, 0.026, 13.457], [7.237, 9.408, 7.087], [4.591, 9.808, 11.386], [10.359, 1.669, 10.124], [10.99, 5.758, 14.161], [3.229, 7.18, 5.518], [1.272, 0.677, 5.258], [4.188, 4.189, 14.332], [1.305, 0.803, 12.085], [6.031, 8.641, 9.351], [2.098, 5.199, 20.401], [10.115, 5.18, 20.79], [2.34, 10.38, 18.721], [11.208, 5.22, 24.397], [3.151, 5.225, 24.436], [8.719, 3.477, 22.628], [3.464, 1.718, 18.977], [2.003, -0.03, 24.017], [2.372, 7.11, 18.629], [11.245, 3.469, 22.44], [3.152, 8.719, 24.436], [7.356, 5.266, 20.456], [5.953, 5.231, 24.378], [11.48, -0.02, 20.327], [4.583, 8.724, 22.902], [11.406, 3.435, 20.297], [3.461, 5.142, 18.873], [5.091, 8.725, 20.629], [5.954, 1.731, 24.38], [6.792, 9.062, 15.972], [11.245, 6.971, 22.44], [5.994, 6.976, 22.419], [2.086, 1.703, 20.521], [7.49, 3.496, 18.746], [9.836, 5.227, 22.924], [8.696, 5.2, 17.049], [9.836, 1.727, 22.924], [2.003, 6.972, 24.018], [8.721, 6.979, 22.628], [7.244, -0.021, 24.012], [5.953, 8.729, 24.376], [3.588, 8.778, 18.99], [2.005, 3.471, 24.019], [3.465, -0.029, 22.618], [5.993, 3.474, 22.423], [4.909, 0.129, 18.746], [7.465, 7.444, 18.883], [4.814, 5.224, 20.739], [7.246, 3.478, 24.011], [7.304, 1.793, 20.541], [9.559, 8.856, 16.936], [8.393, 5.229, 24.441], [4.794, 1.755, 20.756], [3.468, 3.474, 22.621], [11.208, 8.728, 24.396], [9.106, 8.699, 18.851], [8.066, 1.557, 17.102], [3.155, 1.721, 24.436], [10.122, 6.876, 18.866], [7.246, 6.979, 24.008], [10.062, 1.696, 20.806], [6.171, 5.736, 13.512], [6.099, 6.824, 20.291], [8.871, 5.183, 19.04], [2.165, 8.711, 20.582], [4.584, 1.724, 22.904], [8.396, 1.73, 24.446], [8.717, -0.019, 22.63], [6.146, 3.512, 20.273], [8.393, 8.73, 24.442], [4.584, 5.226, 22.904], [6.1, 0.141, 20.332], [3.465, 6.974, 22.617], [9.835, 8.73, 22.922], [10.073, 8.757, 20.712], [9.98, 3.401, 18.856], [4.75, 3.452, 18.79], [5.992, -0.023, 22.423], [11.213, 1.721, 24.392], [11.244, -0.032, 22.437], [1.046, 6.963, 20.298], [8.734, 1.675, 19.096], [8.942, 6.957, 15.387], [8.332, 10.249, 16.334], [7.762, 3.534, 16.829], [8.704, 8.945, 12.991], [7.128, 5.228, 11.144], [2.092, 7.804, 14.957], [5.561, 1.216, 16.036], [10.39, 3.397, 13.221], [3.098, 6.964, 16.465], [10.2, 0.152, 18.74], [9.606, 4.47, 11.152], [5.864, 7.748, 17.142], [3.329, 1.665, 16.936], [2.169, 3.373, 18.627], [5.16, 8.608, 14.076], [7.708, 10.165, 19.24], [0.637, 7.958, 12.733], [6.182, 1.719, 11.396], [4.897, 6.797, 18.683], [1.344, 10.24, 16.267], [3.145, 0.779, 11.489], [2.47, 3.364, 16.548], [3.974, 8.662, 16.977], [3.077, 5.124, 16.927]]}, "run_times": ["melt and quench of 2 cells with the learned potential PET-MAD, 64 runs (168 atoms): 2,081 to 5,093 s each on 4 vCPUs (AMD EPYC, Intel Xeon).", "r²SCAN relaxation, 127 runs (168 atoms): 87 to 958 s each on 16 vCPUs (AMD EPYC, Intel Xeon).", "HSE06 single point, 4 runs (168 atoms): 447 to 773 s each on 16 vCPUs (AMD EPYC, Intel Xeon)."]}